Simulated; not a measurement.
{"formula": "LaSi3N5", "space_group": "P2_12_12_1", "property": "surface energy and band edges", "of": {"face": "(0 0 1)", "termination": "N, with LaSiN at 0.47 Å beneath it as cut"}, "method": {"name": "r²SCAN on a slab, with HSE06 for the band edges that are marked so", "program": "dft", "known_error": "In our tests on ten faces, ionisation energies were on average 0.4 eV off in HSE06 and 0.8 in r²SCAN, and up to 1.1 and 1.7 too low (MgO), and seven faces' affinities 0.3 and 0.4 eV off on average, and up to 0.9 and 1.2; the surface energy is untested."}, "notes": ["The band edges are the crystal's own, and leave out the face's states in the gap.", "The cut breaks 15.9 La–N (2.43 to 3.13 Å) and 5.3 Si–N (1.71 Å) bonds per nm², for the two new faces together.", "The slab is bare and stoichiometric. A learned potential (PET-OMat) chose its cut and starting positions, from which r²SCAN relaxed it, with its middle held. A reconstruction may have been missed.", "The remaining notes are on the crystal's structure and ground state.", "The gap in r²SCAN is typically 20 to 30% too narrow, by our tests."], "values": {"surface_energy_J_per_m2": 2.22, "ionisation_energy_eV": 5.22, "electron_affinity_eV": 1.52, "ionisation_energy_hse06_eV": 5.74, "electron_affinity_hse06_eV": 1.02, "gap_at_face_eV": 2.84, "filled_surface_states_above_valence_top_eV": 0.49, "empty_surface_states_below_conduction_bottom_eV": 0.36, "tensile_surface_stress_averaged_over_directions_N_per_m": 0.5, "outer_atoms_move_out_from_slab_middle_A": {"N": -0.03}}, "structure": {"cell": {"a": 4.813, "b": 7.849, "c": 11.308}, "sites": [["La", "4a", 0.0033, 0.0592, 0.1686], ["Si", "4a", 0.0092, 0.1624, 0.8404], ["Si", "4a", 0.0194, 0.2935, 0.5834], ["Si", "4a", 0.0184, 0.4676, 0.0414], ["N", "4a", 0.0387, 0.3421, 0.9218], ["N", "4a", 0.158, 0.2071, 0.7068], ["N", "4a", 0.1673, 0.3896, 0.1667], ["N", "4a", 0.1793, 0.9826, 0.9081], ["N", "4a", 0.1963, 0.6517, 0.9924]], "relaxed_in": "r²SCAN", "starting_structure": "a calculated one from the Materials Project", "slab": {"atoms": 72, "thickness_A": 22.6, "surface_cell": {"a": 4.81, "b": 7.85, "gamma": 90.0}}}, "ground_state": {"method": "r²SCAN", "program": "dft", "energy_above_hull_meV_per_atom": 0, "magnetic_order": "none"}, "run_times": {"this_property": ["The learned potential PET-OMat, first guess at the structure, which DFT may not use (36 atoms): 13 s on 4 vCPUs (AMD EPYC).", "The learned potential PET-OMat, screening and relaxations of candidate slabs, 5 runs: from 1.9 min (at most 128 atoms, 1 face) to 15 min (at most 200 atoms, 5 faces) on 16 vCPUs, summing to 34 min.", "r²SCAN single point, 2 runs (cell with vacuum): 5 s (180 atoms, 6 k-points) and 7 s (216 atoms, 4 k-points) on one H100 GPU.", "r²SCAN single point, 8 runs: from 18 s (36 atoms, 30 k-points) to 2.3 min (108 atoms, 6 k-points, cell with vacuum) on 4 vCPUs, summing to 6.7 min.", "r²SCAN single point, 9 runs: from 23 s (72 atoms, 6 k-points, cell with vacuum) to 12 min (216 atoms, 25 k-points, cell with vacuum) on 16 vCPUs, summing to 19 min.", "r²SCAN relaxation in a fixed cell (36 atoms, 12 k-points, cell with vacuum, 7 steps): 3.3 min on 4 vCPUs (AMD EPYC 7R43).", "r²SCAN relaxation in a fixed cell, 7 runs (cell with vacuum): from 34 s (108 atoms, 8 k-points, 6 steps) to 2.2 min (180 atoms, 6 k-points, 8 steps) on 16 vCPUs, summing to 8.2 min.", "r²SCAN single point with band energies, 4 runs (cell with vacuum): from 37 s (72 atoms, 15 k-points, bands at 22 k-points) to 5.9 min (180 atoms, 6 k-points, bands at 14 k-points) on 16 vCPUs, summing to 12 min.", "r²SCAN single point with band energies, 2 runs (36 atoms, bands at 1 k-point): 15 s (30 k-points) and 22 s (18 k-points) on 4 vCPUs (Intel Xeon 6975P-C).", "HSE06 single point with band energies (36 atoms, 18 k-points, bands at 4 k-points): 55 s on 16 vCPUs (Intel Xeon).", "HSE06 single point, 4 runs (cell with vacuum): from 70 s (36 atoms, 6 k-points) to 6.0 min (108 atoms, 4 k-points) on 16 vCPUs (Intel Xeon), summing to 14 min.", "Together these used 24 vCPU-hours and 12 s of an H100.", "These runs were for 5 cuts of its faces together."]}}